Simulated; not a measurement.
{"formula": "Y2Ni12P7", "space_group": "P-6", "property": "electric field gradients and quadrupole couplings", "method": {"name": "r²SCAN", "program": "our DFT code", "known_error": "In our tests on 74 crystals, 83 quadrupole couplings of various elements lay typically 10% from the measured ones, and within 25% four times in five, though small ones can be far off."}, "notes": ["The gradients are for atoms at rest. Vzz is the tensor's principal value of largest size. A coupling is the size of eQVzz/h, for the isotope's tabulated quadrupole moment Q (Stone, IAEA, INDC(NDS)-0833, 2021). A site's number counts its element's sites in the structure's order.", "The gradient at Ni1, Ni2, Ni3 and Ni4 is less sure than the known error says. In our repeats of gradients over 0.3 × 10²¹ V/m² that passed our other checks, our DFT code's and VASP's sizes differed by over a quarter at 17 of 48 sites of Ni and 12 of 44 of Ir, against 4% of all others."], "caution": "Some of these results are doubtful; see the notes after them.", "structure": {"cell": {"a": 8.977, "c": 3.671}, "sites": [["Y", "1a", 0, 0, 0], ["Y", "1d", "1/3", "2/3", 0.5], ["Ni", "3j", 0.0994, 0.3945, 0], ["Ni", "3j", 0.3929, 0.211, 0], ["Ni", "3k", 0.0475, 0.7635, 0.5], ["Ni", "3k", 0.5468, 0.1203, 0.5], ["P", "1e", "2/3", "1/3", 0], ["P", "3j", 0.0737, 0.6295, 0], ["P", "3k", 0.2633, 0.0384, 0.5]], "relaxed_in": "r²SCAN", "starting_structure": "a calculated one from the Materials Project"}, "values": {"sites": {"Y1": {"Vzz_1e21_V_per_m2": -1.0, "asymmetry": 0.0}, "Y2": {"Vzz_1e21_V_per_m2": -1.55, "asymmetry": 0.0}, "Ni1": {"Vzz_1e21_V_per_m2": 2.62, "asymmetry": 0.33, "Vzz_axis": "at right angles to c", "isotope": "61Ni", "quadrupole_coupling_size_MHz": 10.3, "highest_NQR_line_MHz": 5.23}, "Ni2": {"Vzz_1e21_V_per_m2": 1.55, "asymmetry": 0.5, "Vzz_axis": "at right angles to c", "isotope": "61Ni", "quadrupole_coupling_size_MHz": 6.07, "highest_NQR_line_MHz": 3.16}, "Ni3": {"Vzz_1e21_V_per_m2": 2.12, "asymmetry": 0.65, "Vzz_axis": "at right angles to c", "isotope": "61Ni", "quadrupole_coupling_size_MHz": 8.3, "highest_NQR_line_MHz": 4.43}, "Ni4": {"Vzz_1e21_V_per_m2": 1.03, "asymmetry": 0.39, "Vzz_axis": "along c", "isotope": "61Ni", "quadrupole_coupling_size_MHz": 4.05, "highest_NQR_line_MHz": 2.08}, "P1": {"Vzz_1e21_V_per_m2": 3.85, "asymmetry": 0.0}, "P2": {"Vzz_1e21_V_per_m2": -2.3, "asymmetry": 0.84}, "P3": {"Vzz_1e21_V_per_m2": 1.41, "asymmetry": 0.1}}}, "ground_state": {"method": "r²SCAN", "program": "our DFT code", "energy_above_hull_meV_per_atom": 0, "magnetic_order": "none"}, "notes_on_the_results": {"notes": ["By Löwdin's projections, Ni1's d orbitals hold 8.90 electrons, and dxy + dx²−y² − (dxz + dyz)/2 − dz² is +0.09, with z along the axis of Vzz; Ni2's d orbitals hold 8.90 electrons, and dxy + dx²−y² − (dxz + dyz)/2 − dz² is +0.07, with z along the axis of Vzz; Ni3's d orbitals hold 8.90 electrons, and dxy + dx²−y² − (dxz + dyz)/2 − dz² is +0.06, with z along the axis of Vzz. These counts move charge from anions to cations, so they compare only between sites with like neighbours, and to about 0.03 electron. A positive imbalance makes Vzz more positive, but uneven p orbitals, which aren't counted, often outweigh it.", "At Y1, Y2, P1, P2 and P3, a coarser mesh of k-points may change the gradient by up to a quarter, or by 0.04 × 10²¹ V/m² where it is small.", "Where the asymmetry is near 1, Vzz's sign and axis say little."]}, "run_times": {"this_property": ["Our DFT code, r²SCAN single point with electric field gradients, 2 runs (21 atoms): 25 s (504 k-points) and 39 s (833 k-points) on 16 vCPUs (AMD EPYC).", "Our DFT code, r²SCAN single point (21 atoms, 504 k-points): 29 s on 16 vCPUs (AMD EPYC).", "Together these used 25 vCPU-minutes."]}}